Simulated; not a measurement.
{"formula": "KPdAsS4", "space_group": "I4/mcm", "property": "relaxed structure and formation energy", "method": {"name": "r²SCAN+rVV10", "program": "dft"}, "notes": ["A learned potential took the relaxation's first steps, and DFT finished it. No distortion of lower symmetry was looked for, except any that an order of spins or orbitals brings, so the crystal may be unstable against one.", "The hull is built from a list of measured and predicted phases of these elements, in the same method. Most of those were relaxed by a learned potential and then loosely by DFT, which in a few left the potential's cell as it was.", "In our tests the cohesive energies of 22 transition metals missed by 0.4 eV per atom on average, and a compound carries its elements' errors in proportion.", "Our list of phases has no other structure of this formula, so none was compared.", "The gap in r²SCAN+rVV10 is typically 20 to 30% too narrow, by our tests."], "structure": {"cell": {"a": 7.71, "c": 12.617}, "sites": [["K", "4a", 0, 0, 0.25], ["Pd", "4d", 0, 0.5, 0], ["As", "4b", 0, 0.5, 0.25], ["S", "16l", 0.1485, 0.6485, 0.134]], "relaxed_in": "r²SCAN+rVV10", "before_relaxation": {"source": "a calculated one, made by putting other elements into a structure from the Materials Project or the Crystallography Open Database and relaxing it with the learned potential PET-OMat", "space_group": "I4/mcm", "cell": {"a": 8.118, "c": 12.774}, "sites": [["K", "4a", 0, 0, 0.25], ["Pd", "4d", 0, 0.5, 0], ["As", "4b", 0, 0.5, 0.25], ["S", "16l", 0.1413, 0.6413, 0.134]]}}, "values": {"formation_energy_eV_per_atom": -0.567, "energy_above_hull_meV_per_atom": 29, "cohesive_energy_eV_per_atom": 3.53, "band_gap_eV": 1.51, "gap_is_direct": false, "least_direct_gap_eV": 1.73, "density_g_per_cm3": 3.09, "volume_Å3_per_atom": 26.78, "magnetic_order": "none", "dimensions_of_bonding": 3, "is_polar": false, "nearest_neighbours_Å": {"As–S": 2.18, "Pd–S": 2.34, "K–S": 3.29}, "neighbours": {"K": "8 S at 3.29 Å", "Pd": "4 S at 2.34 Å [PdS₄ square]", "As": "4 S at 2.18 Å [AsS₄ tetrahedron, angles 96 to 117°]", "S": "1 As at 2.18 Å, 1 Pd at 2.34 Å (As–S–Pd 88°) and 2 K at 3.29 Å"}, "lowest_mixture_of_other_formulas": [{"formula": "KAsS2", "space_group": "Cc", "share_of_atoms": 0.571, "formation_energy_eV_per_atom": -0.784, "structure_is_by_analogy": true}, {"formula": "PdS2", "space_group": "Pbca", "share_of_atoms": 0.429, "formation_energy_eV_per_atom": -0.343, "structure_is_from": "the Materials Project"}], "energy_above_that_mixture_meV_per_atom": 29}, "notes_on_the_results": {"notes": ["Through its 4 S, Pd shares edges with 2 As. Through its 4 S, As shares edges with 2 Pd. That count leaves out K.", "The formation energy is relative to bcc K, fcc Pd (ferromagnetic in r²SCAN+rVV10, unlike the real metal; the moments lower that metal by about 10 meV per Pd atom), grey As and orthorhombic S₈.", "No moments survive from a start with parallel spins.", "The band gap is indirect, from the zone-boundary point k = (0, 0, 1) to the zone-boundary point k = (0.5, 0.5, 0). The least direct gap lies at the zone-boundary point k = (0.5, 0.5, 0). Here k is in the reciprocal axes of the conventional cell."], "on_the_method": {"known_error": "On compounds with a large volume per atom in our tests, it missed measured formation enthalpies by 0.06 eV per atom and volumes by 1.7% on average. Its competing phases and elements may have used any of our builds. Put on one zero, their energies agreed within 0.13 meV per atom in nine of ten, but about one magnetic run in fifty ended in another state."}}, "run_times": {"relaxation_and_ground_state": ["The learned potential PET-MAD, first guess at the structure, which DFT may not use (14 atoms): 10 s on 4 vCPUs (AMD EPYC).", "r²SCAN+rVV10 single point, 2 runs (14 atoms): 8 s (3×3×3 k-mesh, spin-polarised) and 23 s (5×5×5 k-mesh) on 4 vCPUs.", "r²SCAN+rVV10 relaxation (14 atoms, 3×3×3 k-mesh, 6 steps): 24 s on 4 vCPUs (Intel Xeon).", "r²SCAN+rVV10 single point with band energies (14 atoms, 3×3×3 k-mesh, bands at 30 k-points): 6 s on 16 vCPUs (Intel Xeon).", "r²SCAN+rVV10 single point with band energies (14 atoms, 3×3×3 k-mesh, bands at 7 k-points): 6 s on 4 vCPUs (AMD EPYC).", "Together these used 6.3 vCPU-minutes."]}}